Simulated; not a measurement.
{"material": "amorphous Zr₉₀Ta₁₀ oxide", "nominal_atomic_percent": {"O": 67.21, "Ta": 3.28, "Zr": 29.51}, "how_its_cells_were_made": "The learned potential PET-MAD-S 1.6 cooled 6 melts of about 100 atoms (starting temperature 3600 to 4100 K) at 79 to 750 K/ps, with its pressure corrected to DFT's, to 45% of their starting temperature, and then to 300 K in a few ps. VASP, in r²SCAN+rVV10 without spin, then relaxed each glass's atoms and volume at 0 K. Springs kept the hot anions from pairing. So fast a quench leaves more disorder than a real glass has, and the composition may really crystallise or unmix.", "cell": "Number 5 of 6. One cell's values scatter about the glass's.", "atoms_in_the_cell": {"O": 65, "Ta": 2, "Zr": 30}, "structure": {"method": "A learned potential's quench, last relaxed in r²SCAN+rVV10 by our DFT code.", "cubic_cell_side_angstrom": 10.612, "positions_angstrom": {"O": [[2.11, 5.35, 6.82], [5.6, 1.83, 0.02], [1.94, 9.47, 8.85], [3.59, 2.32, 8.79], [6.96, 4.91, 3.84], [4.54, 4.1, 6.93], [3.82, 7.01, 9.92], [8.9, 6.0, 1.86], [7.03, 7.0, 9.5], [9.64, 8.09, 3.11], [7.83, 0.43, 8.8], [6.71, 4.73, 0.79], [1.52, 6.11, 4.2], [5.81, 1.73, 7.34], [4.66, 8.51, 3.16], [3.75, 3.52, 1.68], [2.02, 8.54, 3.1], [9.31, 8.53, 9.27], [2.4, 0.72, 7.19], [7.82, 9.59, 0.67], [7.2, 10.26, 3.09], [5.34, 9.46, 8.25], [0.51, 2.3, 8.3], [8.99, 1.84, 6.9], [4.91, 4.79, 9.54], [1.9, 2.28, 0.31], [6.83, 7.46, 2.07], [5.46, 8.79, 0.19], [4.3, 1.52, 4.69], [9.28, 5.52, 9.42], [7.44, 4.44, 6.32], [0.21, 5.07, 0.72], [0.7, 7.43, 7.78], [1.19, 3.64, 2.66], [0.09, 10.32, 7.28], [0.32, 8.23, 5.54], [5.96, 2.3, 2.6], [9.08, 6.56, 6.9], [7.73, 3.53, 9.06], [4.3, 4.39, 4.1], [7.48, 8.94, 7.28], [3.48, 7.85, 7.52], [9.58, 5.61, 4.28], [2.23, 6.02, 1.8], [5.76, 6.39, 7.33], [9.57, 2.61, 0.34], [6.74, 7.29, 5.08], [10.37, 3.91, 6.0], [2.15, 2.77, 5.61], [4.25, 6.76, 5.22], [7.32, 1.93, 4.94], [0.35, 7.78, 0.69], [8.88, 9.98, 5.47], [1.36, 10.57, 4.94], [10.15, 1.82, 4.32], [1.95, 5.36, 9.45], [2.48, 1.27, 2.77], [10.31, 0.05, 2.2], [6.01, 10.24, 5.44], [4.75, 0.11, 2.36], [3.57, 9.37, 5.55], [10.5, 0.38, 10.03], [8.95, 3.38, 2.65], [4.73, 6.06, 1.99], [3.28, 0.02, 10.52]], "Ta": [[6.07, 0.99, 3.95], [6.11, 9.17, 1.99]], "Zr": [[3.1, 10.07, 3.71], [3.9, 1.51, 1.06], [5.63, 4.24, 2.43], [9.26, 1.89, 9.02], [0.29, 6.64, 9.61], [9.52, 8.63, 7.13], [0.45, 1.66, 6.25], [0.28, 6.39, 2.47], [3.57, 5.78, 8.04], [10.27, 9.75, 4.12], [5.65, 5.27, 5.53], [3.8, 8.93, 9.4], [9.83, 9.48, 0.54], [0.45, 5.91, 5.96], [1.79, 0.94, 9.24], [7.42, 0.5, 6.72], [7.74, 5.58, 7.98], [5.67, 2.92, 9.07], [10.49, 2.13, 2.22], [2.77, 3.05, 3.76], [8.75, 4.46, 0.61], [5.32, 8.35, 6.28], [2.1, 4.34, 0.6], [5.56, 6.4, 0.16], [3.83, 2.12, 6.76], [8.03, 6.8, 3.63], [1.87, 9.2, 6.77], [3.34, 6.86, 3.37], [8.8, 3.6, 4.79], [7.15, 9.07, 9.36]]}}, "density": {"method": "The volume that VASP's r²SCAN+rVV10 gave after the learned potential's quench.", "known_error": "It was 4% from the measured density (root mean square) in 45 oxide glasses and dense films.", "g_per_cm3": 5.75}, "thermal_conductivity": {"method": "Calculated by the harmonic theory of Allen and Feldman, in r²SCAN+rVV10 without spin, by our plane-wave PAW DFT code. That relaxed the cell's atoms again at its volume, to 0.003 eV/Å, and found its force constants by perturbation theory, at 500 eV and Γ. They were interpolated to 4×4×4 wavevectors, with the long-ranged forces of the Born charges. A mode's diffusivity sums its couplings to the others by the heat flux, and we gave that sum's delta function a Gaussian's standard deviation of 1.2 meV, which is four spacings of the lower half of the modes. The modes have Bose–Einstein statistics, and the structure is frozen at every temperature. Anharmonicity, the long free paths of sound waves, any electrons' heat and a film's interfaces are left out.", "known_error": "It usually reads low, and it failed its check on films. For about 55 bulk oxide glasses at room temperature, it gave a median 0.8 of the measured value, and 0.65 to 1.1 for eight in ten. About a quarter of those were measured as diffusivities, which we multiplied by our own heat capacities. For 19 oxide and nitride films the median was 0.8 too, but that range was 0.5 to 1.6, and it predicted the changes between one laboratory's films no better than assuming none. In–Zn and In–Ga–Zn oxides read 0.45 to 0.75, and no oxide of Hf or Zr could be checked. Other temperatures are nearly unchecked, and the cold values can be much lower still, as Si₃N₄'s was at 100 K.", "at_300_k_w_per_m_k": 1.02, "along_x_y_and_z_at_300_k_w_per_m_k": [1.03, 0.96, 1.06], "by_temperature_w_per_m_k": {"100 K": 0.485, "150 K": 0.694, "200 K": 0.842, "250 K": 0.945, "300 K": 1.02, "400 K": 1.11, "500 K": 1.15, "600 K": 1.18}}, "dielectric_response": {"method": "Perturbation theory in r²SCAN+rVV10 by our DFT code, on a shifted 2×2×2 mesh, with the ions' part from the harmonic modes at Γ. One soft mode can dominate that part in a cell.", "known_error": "These weren't themselves checked against measurements. In 356 oxide cells both constants were a median 2% above those of a method in VASP, whose static constant erred by about 25% against measured oxides. That one was 1.6 to 1.8 times too high for five of nine films with much La or Zr, and only 0.4 to 0.6 of the four highest measured constants, those of Nb₂O₅, SrTa₂O₆, LaLuO₃ and a bismuth borate.", "electronic_dielectric_constant": 4.76, "static_dielectric_constant": 24.1, "mean_born_charges_e": {"O": -2.58, "Ta": 6.21, "Zr": 5.17}}, "notes_on_the_results": {"remarks": ["2 of the 6 melts showed Bragg peaks at first, and ended amorphous only when cooled again, faster."]}, "run_times": ["r²SCAN+rVV10 relaxation, perturbation theory with a field and Allen–Feldman sums in our DFT code (97 atoms): 551 s on 16 vCPUs (AMD EPYC)."]}